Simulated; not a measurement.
{"material": "amorphous C₄₀Si₃₆N₂₄ at 2.122 g/cm³", "nominal_atomic_percent": {"C": 40.0, "N": 24.0, "Si": 36.0}, "how_its_cells_were_made": "Learned potentials (NEPs) cooled 6 melts of about 100 atoms (starting temperature 3500 to 4000 K) at 8 to 33 K/ps, at the stated density. Of several coolings of each, the amorphous one of lowest energy was annealed by the learned potential PET-MAD. The amorphous ones were 6 from NEP89. VASP, in r²SCAN+rVV10 without spin, then relaxed each glass's atoms at 0 K. Springs hindered gas molecules from forming while it was hot. The density is an input. So fast a quench leaves far more dangling bonds than a real film has, and the composition may really crystallise or unmix.", "cell": "Number 4 of 6. One cell's values scatter about the glass's.", "atoms_in_the_cell": {"C": 40, "N": 24, "Si": 36}, "structure": {"method": "A learned potential's quench, last relaxed in r²SCAN+rVV10 by our DFT code.", "cubic_cell_side_angstrom": 11.267, "positions_angstrom": {"C": [[0.73, 1.64, 2.26], [7.19, 6.46, 9.58], [6.79, 7.28, 3.78], [3.04, 10.32, 7.51], [10.08, 2.27, 11.17], [1.71, 0.68, 5.87], [0.58, 1.73, 3.69], [1.69, 1.25, 4.46], [3.1, 1.76, 2.45], [4.14, 0.88, 4.33], [1.87, 9.71, 10.28], [2.45, 6.79, 10.57], [4.57, 8.97, 9.95], [1.11, 8.02, 8.0], [1.86, 5.59, 10.54], [5.96, 6.33, 10.59], [1.36, 10.61, 11.17], [8.9, 0.65, 7.27], [6.88, 1.45, 5.29], [7.85, 5.71, 1.03], [9.29, 4.43, 3.69], [5.85, 9.42, 9.75], [4.55, 2.05, 2.27], [8.22, 8.58, 0.09], [1.18, 4.49, 10.37], [1.99, 1.69, 1.6], [6.48, 1.8, 3.82], [10.38, 8.01, 6.33], [5.64, 7.01, 4.48], [6.98, 2.69, 6.23], [4.16, 0.24, 5.63], [0.06, 7.98, 7.17], [2.99, 0.01, 6.34], [9.22, 8.13, 5.67], [5.03, 1.05, 10.6], [3.79, 0.57, 10.4], [9.48, 7.85, 10.97], [0.67, 0.81, 6.72], [2.9, 1.25, 3.76], [5.14, 1.32, 3.47]], "N": [[7.56, 10.83, 2.17], [5.72, 5.25, 7.03], [7.9, 2.68, 9.24], [10.67, 8.45, 10.72], [8.52, 4.76, 7.46], [7.02, 10.07, 5.96], [9.8, 2.74, 5.68], [10.64, 5.15, 1.3], [7.25, 2.0, 0.89], [10.55, 2.71, 8.38], [10.48, 11.1, 9.53], [5.1, 7.58, 1.34], [4.61, 3.99, 4.78], [7.88, 0.11, 10.29], [6.17, 0.62, 7.99], [6.8, 7.41, 7.04], [8.46, 4.8, 4.6], [9.69, 4.83, 10.01], [9.29, 1.73, 2.77], [3.83, 7.44, 6.75], [8.35, 9.21, 8.39], [1.35, 1.81, 9.82], [9.91, 10.87, 0.97], [5.38, 4.93, 2.24]], "Si": [[8.28, 10.39, 0.63], [6.77, 7.28, 0.77], [9.2, 3.82, 8.76], [9.32, 5.56, 2.19], [10.9, 10.23, 11.0], [1.15, 8.05, 9.89], [6.18, 11.26, 9.59], [7.44, 1.78, 7.8], [5.36, 6.6, 2.77], [6.16, 4.8, 0.62], [2.79, 8.55, 7.26], [10.79, 4.18, 11.24], [5.24, 3.53, 3.31], [7.65, 1.36, 2.46], [3.33, 10.29, 9.33], [8.29, 10.02, 3.54], [10.44, 1.68, 6.89], [5.58, 3.89, 6.07], [10.19, 2.63, 4.0], [10.36, 1.3, 1.47], [5.3, 6.86, 6.3], [7.16, 5.87, 7.81], [8.21, 0.11, 5.57], [5.84, 0.07, 6.33], [5.54, 2.34, 0.61], [8.74, 6.05, 10.68], [8.28, 1.89, 10.75], [8.48, 3.81, 6.0], [7.81, 8.72, 6.75], [1.63, 3.31, 8.87], [8.64, 7.65, 3.87], [4.35, 7.32, 10.88], [7.37, 8.37, 9.58], [10.96, 1.54, 9.67], [9.01, 10.78, 8.72], [2.14, 1.03, 11.13]]}}, "density": {"method": "It's an input.", "g_per_cm3": 2.12}, "pressure": {"method": "The static pressure at that density, in r²SCAN+rVV10 by our DFT code.", "known_error": "It was within 1.5 GPa of VASP's in 19 films. It depends on the quench, and isn't a prediction of a deposited film's stress.", "gpa": -3.4}, "thermal_conductivity": {"method": "Calculated by the harmonic theory of Allen and Feldman, in r²SCAN+rVV10 without spin, by our plane-wave PAW DFT code. That relaxed the cell's atoms again at its volume, to 0.003 eV/Å, and found its force constants by perturbation theory, at 500 eV and the k-point (¼, ¼, ¼). They were interpolated to 4×4×4 wavevectors. The long-ranged forces of the Born charges are left out in this cell, where the filled and empty levels at that k-point, which may be a defect's, lie within 0.5 eV, and the levels there are smeared by 0.05 eV. A mode's diffusivity sums its couplings to the others by the heat flux, and we gave that sum's delta function a Gaussian's standard deviation of 1.8 meV, which is four spacings of the lower half of the modes. The modes have Bose–Einstein statistics, and the structure is frozen at every temperature. Anharmonicity, the long free paths of sound waves, any electrons' heat and a film's interfaces are left out.", "known_error": "It failed its check, and can read far too low. For 17 films of silicon nitride, silicon and carbon at room temperature, it gave a median 0.7 of the measured value, and 0.4 to 1.0 for eight in ten. It told them apart no better than one constant does. Hydrogenated silicon came out at a third of the measured value, and a bulk diamond-like carbon at under a tenth. Three carbon films read 0.8 to 1.5 at room temperature, and 0.4 to 0.9 at 100 K.", "cautions": ["Some of these results are doubtful; see the notes after them."], "at_300_k_w_per_m_k": 0.851, "along_x_y_and_z_at_300_k_w_per_m_k": [0.886, 0.742, 0.926], "by_temperature_w_per_m_k": {"100 K": 0.346, "150 K": 0.539, "200 K": 0.681, "250 K": 0.781, "300 K": 0.851, "400 K": 0.939, "500 K": 0.988, "600 K": 1.02}, "notes_on_the_results": {"cautions": ["In this cell, halving or doubling the Gaussian changes the value at 100 K by 12%."]}}, "notes_on_the_results": {"remarks": ["The cells that count have small voids, as 3% of their volume lies over 2.5 Å from any atom."]}, "run_times": ["r²SCAN+rVV10 relaxation, perturbation theory and Allen–Feldman sums in our DFT code (100 atoms): 493 s on 16 vCPUs (AMD EPYC)."]}